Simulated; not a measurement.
{"formula": "Cu2SiSe3", "space_group": "Cc", "property": "spontaneous polarisation and its reversal", "method": {"name": "r²SCAN, with a search for a non-polar structure from which the Berry phase could be followed, at 0 K", "program": "The DFT code, with our own scripts for that search", "known_error": "The error of these figures isn't known, since our tests against measurement counted no such run."}, "notes": ["Of six far references that were found, DFT was given only the one that a learned potential, PET-OMat, chose after relaxing each itself. No value here is the potential's.", "The search can miss a real ferroelectric, as in our tests it did NaNO₂, which reverses by turning its groups.", "The remaining notes are on the crystal's structure and ground state.", "r²SCAN puts Cu's and Ag's filled d levels too high, so such a compound's gap is typically 0.6 to 1.1 eV too narrow, and can close."], "caution": "Some of these results are doubtful; see the notes after them.", "structure": {"cell": {"a": 6.676, "b": 11.727, "c": 6.681, "beta": 108.48}, "sites": [["Cu", "4a", 0, 0.0867, 0], ["Cu", "4a", 0.0088, 0.2548, 0.5013], ["Si", "4a", 0.0262, 0.4151, 0.0227], ["Se", "4a", 0.3828, 0.4152, 0.1217], ["Se", "4a", 0.3876, 0.0786, 0.143], ["Se", "4a", 0.3875, 0.2418, 0.6251]], "relaxed_in": "r²SCAN", "starting_structure": "a calculated one from the Materials Project"}, "values": {"spontaneous_polarisation_μC_per_cm2": null, "switching_barrier_upper_bound_meV_per_atom": null, "polar_well_depth_upper_bound_meV_per_atom": null, "ideal_switching_field_upper_bound_MV_per_cm": null}, "ground_state": {"method": "r²SCAN", "program": "dft", "energy_above_hull_meV_per_atom": 19, "magnetic_order": "none"}, "notes_on_the_results": {"notes": ["This run failed a check, so its figures are only in these notes, as calculated, and aren't given as values. The non-polar structure that was found is so distant that, without a firm path to it, it says little of the polar well.", "No firm polarisation or barrier is given. The reference is a non-polar structure halfway to the reversed crystal, but on the way to it the gap closes, or falls under 0.15 eV, in r²SCAN (whose gaps are usually too narrow). Followed across the little gap that is left, its path gives a polarisation of 69.0 μC/cm² along [−1 0 −0.97] and a barrier of at most 458 meV per atom, which are too unsure to be given as values. Each atom is taken straight to a nearby place of its kind in the reversed copy, so routes on which a group turns far, and most on which layers slide, aren't tried.", "Relaxed with its symmetry held, the reference has space group P-1, and came out 31.5 meV per atom above the crystal.", "With its own axes and origin, it has a = 6.65 Å, b = 6.722 Å, c = 7.675 Å, alpha = 66.94°, beta = 67.81° and gamma = 60.38°, with Cu at 2i (0.0596, 0.1703, 0.3921), Cu at 2i (0.3048, 0.0913, 0.6154), Si at 2i (0.3543, 0.5475, 0.3588), Se at 2i (0.0886, 0.9065, 0.2335), Se at 2i (0.2796, 0.4336, 0.7018) and Se at 2i (0.4038, 0.2663, 0.2352).", "The search found only far references, which take a large shear, or a shift of over 1.2 Å for some atom or 0.56 Å as a root mean square. A real crystal may well not switch by so long a route.", "A path with a barrier of over 300 meV per atom doesn't show that a field could reverse the crystal."]}, "run_times": {"this_property": ["The learned potential PET-OMat, screening of polarisation-switching paths (12 atoms, 6 paths): 35 s on 4 vCPUs (AMD EPYC).", "r²SCAN relaxation, 3 runs (12 atoms): from 6 s (90 k-points, 2 steps) to 53 s (100 k-points, 21 steps) on 16 vCPUs (AMD EPYC), summing to 75 s.", "r²SCAN single point with band energies (12 atoms, 48 k-points, bands at 156 k-points): 12 s on 16 vCPUs (AMD EPYC).", "r²SCAN single point with band energies, 2 runs (12 atoms, 48 k-points): 16 s (bands at 14 k-points) and 24 s (bands at 23 k-points) on 4 vCPUs (AMD EPYC).", "r²SCAN single point with Berry-phase polarisation, 10 runs (12 atoms, 5×5×5 k-mesh): 45 to 95 s each on 16 vCPUs, summing to 11 min.", "r²SCAN single point with Berry-phase polarisation (12 atoms, 5×5×5 k-mesh): 79 s on 4 vCPUs (AMD EPYC).", "Together these used 3.4 vCPU-hours."]}}